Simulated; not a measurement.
{"material": "amorphous Si₂₅Ge₂₂Sb₂₂Te₃₁", "family": "selector and phase-change alloys", "design": {"base": "Sb", "second": "Te", "second_percent": 31, "third": "Ge", "third_percent": 22, "fourth": "Si", "fourth_percent": 25}, "nominal_atomic_percent": {"Ge": 22.0, "Sb": 22.0, "Si": 25.0, "Te": 31.0}, "method": "One cell of this glass, which learned potentials quenched from the melt and DFT then relaxed. One cell's values scatter about the glass's. The melts were cooled under a load, which was chosen to bring six trial glasses near their measured densities. So fast a quench leaves more disorder than a real glass has, and the composition may really crystallise or unmix. VASP then calculated the cells in r²SCAN+rVV10 at one k-point, without spin. A cell counts as relaxed if no force is over 0.15 eV/Å. A learned potential proposes how the ions follow a strain or a field, and directions in which it slides are pinned. That can leave one cell's modulus a fifth too high. The moduli are Voigt's averages, an upper bound. Neighbours are counted within 0.4 Å of the sum of their covalent radii but not across four-membered rings, and their means are over the atoms. The mean bond length averages each kind of bond's median. The formation energy is from the elements' crystals and molecules, whose runs had their own cutoff and k-meshes, with no correction. The electrons' responses are plain r²SCAN's. The spectrum is of independent electrons on a finer mesh, with the empty bands raised by HSE06's shift. Tauc's line is fitted where α is 100,000 to 400,000 per cm. The index is at 1550 nm, from that spectrum alone. The index leaves out the defects' absorption, below the Tauc gap or under 0.25 eV in r²SCAN. A nearly gapless cell's index can be a fifth from the others'.", "check_against_measurements": {"summary": "Against measurements on chalcogenide films and glasses, this method's mean error, and its root-mean-square error in a change, were: density 3% low and 4% (32 cases, and 1 with no value); Young's modulus 14% low and 20% (32 cases); index 7% high and 11% (18 cases); dielectric constant κ 4% high and 24% (8 cases, and 2 with no value); Tauc gap 22% low and 29% (27 cases). Over amorphous materials of all sorts, they were 1% high and 2% for 50 bond lengths, and 1% high and 13% for 53 coordination numbers. Between like materials the Tauc gap did no better than predicting no change. There were too few cases to judge dielectric constant κ. No formation energy or thermal conductivity was compared.", "properties": {"density": {"bar": "met", "least_change_taken_as_resolved": "10%"}, "Young's modulus": {"bar": "missed, with an error in a change of 20%, against a bar of 13% and 44% for predicting no change", "least_change_taken_as_resolved": "22%"}, "refractive index": {"bar": "missed, with an error in a change of 11%, against a bar of 3.5% and 22% for predicting no change", "least_change_taken_as_resolved": "13%"}, "mean bond length": {"bar": "missed, with an error in a change of 2.7% among films, against a bar of 2% and 22% for predicting no change", "least_change_taken_as_resolved": "4%"}, "mean coordination number": {"bar": "missed, with an error in a change of 13% (15% among films), against a bar of 10% and 69% for predicting no change", "least_change_taken_as_resolved": "17%"}}, "failed": {"Tauc gap, between like materials": "an error in a change of 29%, against a bar of 9% and 24% for predicting no change"}}, "atoms_in_the_cell": {"Ge": 22, "Sb": 22, "Si": 25, "Te": 31}, "density_g_per_cm3": 4.987, "youngs_modulus_gpa": 36.36, "mean_coordination": 3.26, "mean_bond_length_angstrom": 2.615, "formation_energy_ev_per_atom": 0.118, "refractive_index": 4.995, "tauc_gap_ev": 0.32, "bulk_modulus_gpa": 23.679, "shear_modulus_gpa": 14.613, "hse06_gap_between_levels_at_gamma_ev": 0.595, "failures": ["It gave no response to a field. Its ε∞ was very uneven or far too large, as a level in the gap can make it, and is left out."], "structure_from_the_learned_potential": {"cubic_cell_side_angstrom": 14.389, "positions_angstrom": {"Ge": [[1.994, 12.778, 11.759], [5.868, 14.2, 11.673], [1.341, 5.317, 6.224], [4.934, 4.83, 10.67], [13.182, 9.868, 2.457], [0.895, 7.68, 0.429], [10.743, 5.809, 10.857], [9.755, 0.215, 9.684], [2.507, 12.312, 1.298], [10.684, 6.599, 6.827], [6.052, 0.754, 9.398], [5.113, 3.756, 6.943], [5.891, 1.005, 3.447], [8.595, 9.634, 6.413], [13.957, 5.438, 8.039], [11.833, 0.309, 6.418], [7.96, 0.896, 4.787], [6.428, 13.088, 8.086], [12.774, 2.652, 11.784], [8.934, 3.033, 5.523], [4.19, 1.986, 8.458], [9.7, 4.677, 3.729]], "Sb": [[7.278, 11.064, 9.671], [8.787, 7.263, 14.28], [11.145, 3.576, 9.552], [12.954, 11.105, 10.425], [1.379, 6.699, 3.818], [4.16, 4.336, 1.437], [10.289, 7.798, 9.209], [0.333, 3.547, 9.875], [4.384, 12.23, 12.741], [4.707, 11.565, 2.733], [4.672, 10.187, 10.696], [4.842, 7.781, 5.764], [9.328, 7.603, 4.737], [13.831, 9.936, 14.058], [7.727, 4.26, 7.572], [10.434, 10.934, 8.039], [8.166, 2.364, 9.816], [14.092, 12.597, 0.754], [12.946, 7.925, 6.285], [13.193, 13.744, 4.142], [13.205, 7.818, 9.239], [1.101, 10.284, 11.568]], "Si": [[12.211, 11.296, 4.142], [3.121, 11.141, 8.822], [9.759, 3.89, 14.011], [12.061, 0.619, 10.489], [4.808, 7.628, 14.03], [14.181, 12.621, 8.73], [12.317, 10.407, 6.277], [2.895, 13.652, 5.856], [2.464, 0.457, 7.89], [6.593, 0.546, 1.112], [0.94, 12.501, 5.145], [12.649, 13.222, 11.884], [0.539, 1.781, 7.964], [11.291, 2.653, 5.883], [8.774, 1.301, 1.26], [0.257, 13.849, 12.944], [10.006, 13.489, 7.475], [7.998, 13.424, 6.312], [3.67, 5.748, 7.064], [11.828, 4.497, 7.267], [13.161, 0.299, 8.393], [0.035, 11.251, 6.885], [4.049, 13.91, 3.783], [1.976, 13.089, 9.396], [12.055, 6.612, 12.753]], "Te": [[6.96, 6.08, 4.949], [3.143, 2.763, 10.735], [6.877, 12.483, 1.016], [8.459, 5.204, 12.252], [8.149, 3.788, 1.636], [10.907, 8.848, 13.189], [1.798, 10.757, 3.535], [6.622, 8.617, 7.904], [5.325, 6.871, 1.974], [12.074, 3.448, 3.612], [8.356, 13.109, 11.561], [3.383, 6.635, 9.413], [2.345, 0.49, 2.234], [11.288, 12.664, 13.937], [1.418, 4.48, 2.086], [7.761, 11.465, 4.758], [0.406, 1.857, 13.535], [10.306, 1.468, 13.62], [11.739, 5.191, 0.437], [0.14, 6.636, 12.383], [4.505, 11.793, 6.749], [5.641, 1.739, 13.46], [2.984, 9.335, 14.159], [9.839, 0.098, 3.144], [0.9, 2.756, 5.638], [3.725, 5.573, 13.004], [1.668, 9.411, 7.622], [4.702, 3.197, 4.298], [10.517, 10.458, 2.523], [6.782, 8.799, 13.008], [13.054, 7.279, 3.151]]}}, "structure_relaxed_by_dft": {"cubic_cell_side_angstrom": 14.382, "positions_angstrom": {"Ge": [[2.046, 12.865, 11.79], [5.858, 14.131, 11.718], [1.409, 5.345, 5.995], [4.858, 4.806, 10.563], [12.888, 9.789, 2.322], [0.873, 7.945, 0.59], [10.716, 5.852, 10.867], [9.738, 0.238, 9.631], [2.478, 12.368, 1.328], [10.885, 6.582, 6.797], [5.879, 0.685, 9.447], [5.315, 3.748, 6.925], [5.891, 1.053, 3.462], [8.662, 9.641, 6.408], [14.203, 5.439, 7.986], [11.86, 0.256, 6.381], [7.958, 0.998, 4.831], [6.366, 13.097, 8.07], [12.723, 2.74, 11.614], [9.07, 3.092, 5.587], [4.118, 2.074, 8.47], [9.844, 4.677, 3.664]], "Sb": [[7.332, 11.104, 9.637], [8.768, 7.171, 0.04], [10.804, 3.676, 9.387], [12.971, 11.088, 10.473], [1.251, 6.835, 3.433], [3.99, 4.169, 1.408], [10.575, 7.838, 9.175], [0.363, 3.432, 9.744], [4.413, 12.16, 12.78], [4.68, 11.579, 2.753], [4.736, 10.136, 10.713], [5.012, 7.775, 5.715], [9.467, 7.609, 4.704], [13.796, 10.05, 13.993], [8.081, 4.178, 7.843], [10.404, 10.991, 8.058], [7.985, 2.207, 9.948], [14.086, 12.635, 0.761], [13.112, 7.98, 6.262], [13.175, 13.73, 4.123], [13.514, 7.811, 9.173], [1.214, 10.325, 11.531]], "Si": [[12.198, 11.255, 4.132], [3.1, 11.077, 8.922], [9.475, 3.826, 13.943], [12.035, 0.643, 10.422], [4.808, 7.662, 14.174], [14.222, 12.58, 8.779], [12.323, 10.423, 6.298], [2.925, 13.622, 5.878], [2.503, 0.429, 7.892], [6.553, 0.547, 1.134], [0.95, 12.509, 5.139], [12.624, 13.252, 11.86], [0.562, 1.692, 7.823], [11.425, 2.619, 5.872], [8.728, 1.306, 1.314], [0.232, 13.904, 12.928], [9.984, 13.516, 7.424], [7.939, 13.481, 6.321], [3.748, 5.696, 6.923], [12.051, 4.464, 7.278], [13.184, 0.244, 8.361], [0.058, 11.263, 6.887], [4.069, 13.933, 3.817], [2.028, 13.08, 9.424], [12.035, 6.527, 12.824]], "Te": [[7.122, 6.052, 4.996], [2.951, 2.766, 10.796], [6.853, 12.482, 0.933], [8.34, 5.352, 12.199], [8.034, 3.786, 1.708], [10.873, 8.731, 13.351], [1.787, 10.737, 3.542], [6.691, 8.575, 7.925], [5.168, 6.658, 2.062], [12.122, 3.26, 3.525], [8.382, 13.071, 11.536], [3.322, 6.582, 9.27], [2.351, 0.563, 2.285], [11.264, 12.734, 13.959], [1.257, 4.397, 2.031], [7.671, 11.5, 4.794], [0.156, 1.951, 13.508], [10.049, 1.405, 13.532], [11.579, 4.951, 0.367], [0.169, 6.486, 12.645], [4.476, 11.717, 6.773], [5.622, 1.728, 13.448], [3.016, 9.39, 14.298], [9.794, 0.044, 3.177], [0.935, 2.736, 5.531], [3.778, 5.72, 12.908], [1.75, 9.403, 7.504], [4.727, 3.287, 4.192], [10.331, 10.538, 2.577], [6.822, 9.018, 13.496], [12.824, 7.187, 3.09]]}}, "run_times": ["melt and quench on a learned NEP in LAMMPS, and an anneal on PET-MAD-S 1.6, 6 runs (100 atoms): 1,041 to 1,417 s each on 4 vCPUs (AMD EPYC).", "r²SCAN+rVV10 relaxation in VASP, 6 runs (100 atoms): 359 to 898 s each on 16 vCPUs (AMD EPYC, Intel Xeon).", "r²SCAN response to a field in VASP, 3 runs (100 atoms): 1,394 to 3,798 s each on 16 vCPUs (AMD EPYC, Intel Xeon).", "r²SCAN+rVV10 force constants in VASP, 3 runs (100 atoms): 396 to 536 s each on 16 vCPUs (AMD EPYC, Intel Xeon).", "r²SCAN+rVV10 elastic constants in VASP, 6 runs (100 atoms): 642 to 1,147 s each on 16 vCPUs (AMD EPYC, Intel Xeon).", "HSE06 levels in VASP, 4 runs (100 atoms): 134 to 180 s each on 16 vCPUs (AMD EPYC, Intel Xeon).", "r²SCAN optical spectrum in VASP, 4 runs (100 atoms): 321 to 669 s each on 16 vCPUs (AMD EPYC, Intel Xeon).", "r²SCAN response to a field in VASP, with no result: 85 s on 16 vCPUs (Intel Xeon)."]}